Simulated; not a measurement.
{"formula": "KZn2(BO3)Cl2", "space_group": "R32", "property": "lattice thermal conductivity", "of": {"temperature_K": 300}, "method": {"name": "the phonons' Boltzmann equation with three-phonon, four-phonon and isotope scattering, and wave-like tunnelling between branches, on forces from r²SCAN", "program": "The DFT code, and phono3py 4.13, with our own scripts for the force constants, the four-phonon rates and the isotopes' scattering", "known_error": "In our test of r²SCAN near 300 K on 44 crystals that are bonded in three dimensions, it lay typically 13% above single crystals' measured values and 50% above polycrystals', and one in ten was off by a factor of 2. Our first tests had four-phonon rates from the quartic constants alone. With this record's method, on r²SCAN's or r²SCAN+rVV10's forces from the DFT code, 68 crystals' conductivities near 300 K lay a median of 12% above their measured values, and missed them by a factor of 1.3 on average. Most of those have no molecular ion."}, "notes": ["The crystal is taken as perfectly ordered, and any mixing of its elements on one kind of site, as in a solid solution, would usually lower the conductivity, and greatly if their masses differ widely.", "The conductivity is a mean over directions, for the perfect lattice as it is at 0 K, whether or not that survives to this temperature.", "The force constants were fitted to the forces in 158 randomly displaced supercells, with Born charges found by perturbation theory with r²SCAN.", "The strongest bonds set the cubic forces' share, which says little of a loosely held atom.", "The carriers' medians are weighted by the heat that each mode carries, and that of the free path needn't be the product of the other two. These medians follow whichever modes still carry the heat, so more scattering can raise them.", "Branches are counted from the lowest at each wavevector.", "The phonons' mesh has 1,089 wavevectors, and a listed mode's share of the heat is that of all its equivalent wavevectors together. The modes nearest Γ also stand for the longer waves that the mesh misses, so their shares, and those of the lowest frequencies, depend on the mesh. The four-phonon rates are sampled at random, so the lifetime and share of a mode that is scattered mostly that way can be far off.", "Tunnelling between branches is in the conductivity, and is left out of the shares of the heat and of the medians.", "Wavevectors q are in the reciprocal axes of the conventional cell.", "The remaining notes are on the crystal's structure and ground state.", "The gap in r²SCAN is typically 20 to 30% too narrow, by our tests."], "values": {"conductivity_W_per_m_K": 1.5, "conductivity_by_axis_W_per_m_K": {"a": 1.8, "b": 1.8, "c": 0.93}, "isotopically_pure_conductivity_W_per_m_K": 1.5, "conductivity_in_100_nm_grains_W_per_m_K": 1.3, "conductivity_by_axis_within_one_100_nm_grain_W_per_m_K": {"a": 1.5, "b": 1.5, "c": 0.74}, "frequency_below_which_heat_is_carried_in_100_nm_grains_cm-1": {"50%": 53, "90%": 155}, "percent_of_heat_by_the_lowest_three_branches_in_100_nm_grains": 56, "lattice_thermal_diffusivity_mm2_per_s": 0.95, "isochoric_heat_capacity_MJ_per_m3_K": 1.55, "heat_carriers": {"median_free_path_nm": null, "median_speed_km_per_s": 1.7, "median_lifetime_ps": null, "percent_of_heat_capacity_that_carries_half_the_heat": null}, "frequency_below_which_heat_is_carried_cm-1": {"50%": 49, "90%": 143}, "percent_of_heat_by_frequency_cm-1": {"0 to 20": 10, "20 to 40": 31, "40 to 60": 26, "60 to 80": 13, "80 to 100": 6, "100 to 120": 2, "120 to 140": 1, "140 to 160": 3, "160 to 180": 2, "180 to 200": 2, "over 200": 4}, "percent_of_heat_by_branch": {"1": 22, "2": 22, "3": 17, "4": 12, "5": 11, "6": 3, "7 to 27": 14}, "modes_that_carry_the_most_heat": [{"branch": 2, "at": "q = (1/11, 0, 1/3)", "equivalent_wavevectors": 6, "frequency_cm-1": 21, "speed_km_per_s": 2.5, "lifetime_ps": null, "percent_of_heat": null}, {"branch": 2, "at": "q = (1/11, 0, 0)", "equivalent_wavevectors": 6, "frequency_cm-1": 22, "speed_km_per_s": 2.5, "lifetime_ps": null, "percent_of_heat": null}, {"branch": 1, "at": "q = (1/11, 0, 1/3)", "equivalent_wavevectors": 6, "frequency_cm-1": 14, "speed_km_per_s": 1.6, "lifetime_ps": null, "percent_of_heat": null}, {"branch": 1, "at": "q = (1/11, 0, 0)", "equivalent_wavevectors": 6, "frequency_cm-1": 11, "speed_km_per_s": 1.7, "lifetime_ps": null, "percent_of_heat": null}, {"branch": 2, "at": "q = (1/11, 0, 2/3)", "equivalent_wavevectors": 6, "frequency_cm-1": 23, "speed_km_per_s": 2.0, "lifetime_ps": null, "percent_of_heat": null}, {"branch": 3, "at": "q = (0, 0, 1/3)", "equivalent_wavevectors": 2, "frequency_cm-1": 14, "speed_km_per_s": 3.3, "lifetime_ps": null, "percent_of_heat": null}, {"branch": 3, "at": "q = (1/11, 0, 0)", "equivalent_wavevectors": 6, "frequency_cm-1": 35, "speed_km_per_s": 3.2, "lifetime_ps": null, "percent_of_heat": null}, {"branch": 1, "at": "q = (0, 1/11, 1/3)", "equivalent_wavevectors": 6, "frequency_cm-1": 16, "speed_km_per_s": 1.8, "lifetime_ps": null, "percent_of_heat": null}], "heat_capacity_weighted_anharmonic_linewidth_percent_of_frequency": 3.9, "cubic_forces_at_classical_thermal_displacements_percent_of_harmonic": 18, "four_phonon_percent_of_heat_carrying_phonons_scattering": 17, "tunnelling_percent_of_conductivity": 13}, "structure": {"cell": {"a": 4.948, "c": 26.383}, "sites": [["K", "3a", 0, 0, 0], ["Zn", "6c", 0, 0, 0.1944], ["B", "3b", 0, 0, 0.5], ["O", "9e", 0.2774, 0, 0.5], ["Cl", "6c", 0, 0, 0.2798]], "relaxed_in": "r²SCAN", "starting_structure": "a calculated one from the Materials Project"}, "ground_state": {"method": "r²SCAN", "program": "dft", "energy_above_hull_meV_per_atom": 0, "magnetic_order": "none"}, "notes_on_the_results": {"notes": ["The isotopes' scattering is by Tamura's formula, with each atom's density of modes from our own sum over 37,037 wavevectors, in place of phono3py's widths.", "The four-phonon rates are our own sum of the golden rule. Beside the quartic constants, their amplitude has the cubic ones in second order, which cancel much of the quartic term where stiff bonds swing.", "Resonances, which the three-phonon rates already count, are subtracted from the four-phonon ones, and a rate that then falls below zero is set to zero.", "The conductivity along c may not be converged, since the mesh of phonons has no more wavevectors along c than the coarser one that checks it.", "In a piezoelectric crystal single modes' lifetimes are sensitive to the dynamical quadrupoles, which are left out. So the listed modes have no lifetimes or shares of the heat, and only the speed is given for the carriers.", "The conductivity would be 20% higher without four-phonon scattering, and 2% lower in the relaxation-time approximation.", "Our own correction for the longest sound waves, which phono3py's mesh samples poorly, gives 7% of the conductivity.", "The grains' walls are taken to scatter every phonon. The conductivity in grains includes 0.20 W/(m K) of tunnelling, which was calculated again with the walls' scattering added to the modes' widths. The values by axis within one grain include tunnelling.", "Tunnelling isn't calculated again for the mean values without four-phonon scattering and with one isotope of each element, but is held at 0.20 W/(m K).", "By the fitted force constants, the lowest optical mode at Γ is 43 cm⁻¹, moving the atoms mostly perpendicular to c, with 35% of its kinetic energy on Cl, 27% on K, 21% on Zn and 15% on O; and the lowest mode of the waves that double the cell, at q = (0, 0, 3/2), is 23 cm⁻¹, moving the atoms mostly perpendicular to c, with 55% of its kinetic energy on Zn and 26% on O. Under 40 cm⁻¹ the fit can be off by tens of cm⁻¹, and can hide a weak instability. A mode can be low because its atoms are heavy, so these shares needn't show which atom is held most loosely.", "A separate calculation of its harmonic spectrum, by frozen waves, found no imaginary mode at its own wavevectors."]}, "run_times": {"this_property": ["Drawing of randomly displaced supercells: 1 s on 4 vCPUs (AMD EPYC).", "r²SCAN single point, 148 runs: from 9 s (27 atoms, 6 k-points) to 35 s (45 atoms, 6 k-points) on 4 vCPUs (AMD EPYC), summing to 43 min.", "r²SCAN single point, 14 runs (45 atoms): from 7 s to 12 s (both of those: 2×2×2 k-mesh) on 16 vCPUs (AMD EPYC), summing to 2.3 min.", "r²SCAN DFPT permittivity and Born charges with their ground state (9 atoms, 50 k-points, further k-points of its own for the field's response): 7 s on 16 vCPUs (AMD EPYC).", "phono3py and our own script, phonon Boltzmann transport with three-phonon scattering and randomly sampled four-phonon processes, after a fit of force constants to given forces (9 atoms, 1,089 three-phonon q-points): 17 min on 16 vCPUs (AMD EPYC).", "Together these used 8.1 vCPU-hours."]}}